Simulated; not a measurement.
{"formula": "Ba4Mn3ThO12", "space_group": "R-3m", "property": "electric field gradients and quadrupole couplings", "method": {"name": "r²SCAN+U (U = 1.7 eV on Mn)", "program": "dft", "known_error": "In our tests on 74 crystals, none a known magnet or with a U, 83 quadrupole couplings lay typically 10% from the measured ones, but small ones can be far off, and in four salts with nearly degenerate d orbitals Fe's Mössbauer splittings were mostly 1.6 to 3 times too large."}, "notes": ["The gradients are for atoms at rest. Vzz is the tensor's principal value of largest size. A coupling is the size of eQVzz/h, for the isotope's tabulated quadrupole moment Q (Stone, IAEA, INDC(NDS)-0833, 2021). A site's number counts its element's sites in the structure's order.", "Spin–orbit coupling is left out, which can move the gradients at and beside Th. In our tests it moved some heavy elements' by next to nothing, and Bi's in Bi₂Se₃ by over half.", "We haven't compared a gradient at Th with measurement, so the known error doesn't cover it.", "The gradients are those of the magnetic state, whose order, uneven filling of the orbitals or slight distortion can give a site a gradient or an asymmetry that the structure's symmetry forbids. Where it makes a site's atoms differ, the largest is given. An NQR line leaves out the hyperfine field of that order, which would split it.", "The remaining notes are on the crystal's structure and ground state.", "In our tests on oxides, the gap in r²SCAN with a U missed measured ones by 0.5 eV on average, and was about as often too wide as too narrow.", "r²SCAN+U can choose the wrong magnetic order, or give one to a crystal that really has none."], "values": {"sites": {"Ba1": {"Vzz_1e21_V_per_m2": 6.53, "asymmetry": 0.0, "isotope": "137Ba", "quadrupole_coupling_size_MHz": 37.3, "highest_NQR_line_MHz": 18.6}, "Ba2": {"Vzz_1e21_V_per_m2": 6.01, "asymmetry": 0.0, "isotope": "137Ba", "quadrupole_coupling_size_MHz": 34.3, "highest_NQR_line_MHz": 17.2}, "Mn1": {"Vzz_1e21_V_per_m2": -1.5, "asymmetry": 0.01, "Vzz_axis": "along c", "isotope": "55Mn", "quadrupole_coupling_size_MHz": 12.0, "highest_NQR_line_MHz": 3.6}, "Mn2": {"Vzz_1e21_V_per_m2": -0.5, "asymmetry": 0.05, "Vzz_axis": "along c", "isotope": "55Mn", "quadrupole_coupling_size_MHz": 3.97, "highest_NQR_line_MHz": 1.19}, "Th": {"Vzz_1e21_V_per_m2": -14.4, "asymmetry": 0.04, "isotope": "229Th", "quadrupole_coupling_size_MHz": 1081, "highest_NQR_line_MHz": 324}, "O1": {"Vzz_1e21_V_per_m2": -6.84, "asymmetry": 0.08, "isotope": "17O", "quadrupole_coupling_size_MHz": 4.23, "highest_NQR_line_MHz": 1.27}, "O2": {"Vzz_1e21_V_per_m2": 5.18, "asymmetry": 0.08, "isotope": "17O", "quadrupole_coupling_size_MHz": 3.21, "highest_NQR_line_MHz": 0.961}}}, "structure": {"cell": {"a": 5.834, "c": 29.235}, "sites": [["Ba", "6c", 0, 0, 0.2228], ["Ba", "6c", 0, 0, 0.3681], ["Mn", "3a", 0, 0, 0], ["Mn", "6c", 0, 0, 0.0857], ["Th", "3b", 0, 0, 0.5], ["O", "18h", 0.1462, 0.8538, 0.9589], ["O", "18h", 0.155, 0.845, 0.1199]], "relaxed_in": "r²SCAN+U (U = 1.7 eV on Mn)", "starting_structure": "a guess, made by putting other elements into another crystal's structure, and relaxing or resizing it with learned potentials"}, "ground_state": {"method": "r²SCAN+U", "program": "dft", "energy_above_hull_meV_per_atom": 10, "magnetic_order": "antiferromagnetic"}, "notes_on_the_results": {"notes": ["By Löwdin's projections, Mn1's d orbitals hold 5.04 electrons, and dxy + dx²−y² − (dxz + dyz)/2 − dz² is 0.00, with z along the axis of Vzz; Mn2's d orbitals hold 5.00 electrons, and dxy + dx²−y² − (dxz + dyz)/2 − dz² is −0.01, with z along the axis of Vzz. These counts move charge from anions to cations, so they compare only between sites with like neighbours, and to about 0.03 electron. A positive imbalance makes Vzz more positive, but uneven p orbitals, which aren't counted, often outweigh it."]}, "run_times": {"this_property": ["r²SCAN+U single point with electric field gradients (40 atoms, 80 k-points, spin-polarised): 1.9 min on 16 vCPUs (Intel Xeon).", "r²SCAN+U single point (40 atoms, 80 k-points, spin-polarised): 2.5 min on 16 vCPUs (Intel Xeon).", "Together these used 71 vCPU-minutes."]}}